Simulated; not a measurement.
{"formula": "Pd3Zn2Al", "space_group": "P-3m1", "property": "core-level shift in X-ray photoemission", "of": {"line": "Pd 3d", "reference": "palladium, in space group 225"}, "method": {"name": "r²SCAN without spin–orbit coupling, with a core electron lifted to the Fermi level on one atom in a supercell of 48 atoms, and the valence electrons relaxed (ΔSCF). Our own script subtracts the reference crystal's result", "program": "VASP 6.6.1", "known_error": "In our tests on 43 lines of metals it missed the measured shifts by 0.3 eV on average, and Pd's and Pt's in intermetallics were about 0.6 too high."}, "notes": ["The sites of Pd are numbered as the structure lists them, and a value without a site is the mean over its atoms.", "A positive shift is a higher binding energy than the reference's. The initial-state part is from the level's depth in the ground state, and the screening part is positive where the hole is screened less well than in the reference. Satellites, vibrations and surfaces are left out.", "The level's depth is from the crystal's own cell, and the screening part from two runs of the supercell with the same settings, with the hole and without. There the hole's atom is a species of its own, and the others may have softer PAW files.", "The reference was calculated at its measured structure."], "structure": {"cell": {"a": 4.293, "c": 5.266}, "sites": [["Pd", "1a", 0, 0, 0], ["Pd", "2d", "1/3", "2/3", 0.3412], ["Zn", "2d", "1/3", "2/3", 0.8397], ["Al", "1b", 0, 0, 0.5]], "relaxed_in": "r²SCAN", "starting_structure": "a calculated one from the Alexandria database"}, "values": {"binding_energy_from_the_fermi_level_eV": 336.6, "binding_energy_shift_eV": 1.52, "initial_state_part_eV": 0.89, "screening_part_eV": 0.62, "binding_energy_from_the_fermi_level_by_site_eV": {"Pd1": 336.53, "Pd2": 336.63}, "binding_energy_shift_by_site_eV": {"Pd1": 1.45, "Pd2": 1.55}, "initial_state_part_by_site_eV": {"Pd1": 0.83, "Pd2": 0.93}, "screening_part_by_site_eV": {"Pd1": 0.62, "Pd2": 0.62}, "counted_from": "the Fermi level", "reference_counted_from": "the Fermi level"}, "ground_state": {"method": "r²SCAN", "program": "our DFT code", "energy_above_hull_meV_per_atom": 13, "magnetic_order": "none"}, "run_times": {"this_property": ["VASP, r²SCAN ground state with its core levels, 2 runs: 15 s (1 atom, 24×24×24 k-mesh) and 47 s (6 atoms, 1,152 k-points) on 16 vCPUs (AMD EPYC).", "VASP, r²SCAN ΔSCF core-level binding energy from a ground state and a core-hole run, 3 runs: from 4.9 min (27 atoms, 4×4×4 k-mesh) to 8.7 min (48 atoms, 36 k-points) on 16 vCPUs, summing to 21 min.", "Together these used 5.8 vCPU-hours.", "Its runs, timed or not, include those on its reference."]}}